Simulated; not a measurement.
{"material": "NbH₂ on c-BN(001)", "family": "contacts to nitride semiconductors", "design": {"semiconductor": "c-BN", "face": "(001)", "contact": "NbH2"}, "name": "NbH₂ on c-BN(001)", "semiconductor": "c-BN", "semiconductor_face": "(001)", "contact": "NbH2", "contact_structure": "relaxed from COD 9009022", "contact_space_group": "Fm-3m", "spin": "none, so any magnetic order is left out", "terminating_element": null, "segregated_element": null, "method": "Periodic cells of alternating semiconductor and contact, each with two interfaces and its own orientation of the contact, which takes the strain. The learned potential PET-MAD chose each cell's endings and arrangement. Our DFT code then relaxed all but the semiconductor's middle in r²SCAN (PAW, 480 eV). A barrier joins r²SCAN's Fermi level to the bulk's HSE06 band edges through the electrostatic potential in that middle, with spin–orbit coupling in the valence edge. It and the interface energy are means of the cell's two interfaces. The interface energy is against the bulk semiconductor and the strained contact, whose strain energy is the learned potential's, at the chemical potentials given, which are in the middle of any range that is left free, and against the pure element for any added atoms. That with no reservoir has each cell at the potentials that favour it least, of those that the two crystals allow. A relaxation has settled once its forces are under 0.12 eV/Å and the next step promises under 0.03 eV, or once they are under 0.35 eV/Å and two steps have gained under 0.03 eV.", "check_against_measurements": {"summary": "This method failed its comparison with measurements on such contacts. Against published electron barriers of 13 contacts on GaN and AlN, it was 1.16 eV off (root mean square), though studies of n-type and p-type layers differ by more than that among themselves. Within one study, the difference between two contacts was 1.00 eV off, which is worse than the 0.42 eV of predicting none. AlGaN₂, BN, most compounds and interface energies are unchecked. That comparison came before the search was made to favour stoichiometric faces, and a rerun of most of its cases was still worse than predicting none. The calculated gaps of GaN and AlN are 3.15 and 5.61 eV, against a measured 3.43 (Liu et al., MRS Proceedings) and 6.02 (Physical Review B 82, 075208, 2010). So these values are this method's, and aren't known to be a real contact's.", "properties": {}}, "notes": ["with one cell, the barrier is that of the arrangement found, and another search could give a different one", "every interface is clean and at 0 K; the search lets the outer 3 to 4 Å of each crystal mix, which for a reactive metal can take up most or all of the contact, as that may be only 11 Å thick", "the search is short and can miss the lowest arrangement, and the barriers have no image lowering or band bending", "the k-mesh is shifted to leave out the zone's centre, so states at a band's very edge aren't sampled; a negative barrier means that the Fermi level lies in the band, and its size is rough", "VASP supplied the band edges' small steps from the k-mesh to the true extrema, and the spin–orbit shift", "in choosing the cells, any more or less N than a stoichiometric face has was priced at whichever end of the semiconductor's range of chemical potentials favours it least"], "electron_barrier_eV": 2.96, "hole_barrier_eV": 2.82, "hse06_band_gap_eV": 5.78, "interface_energy_J_per_m2": 3.19, "interface_energy_with_no_reservoir_J_per_m2": 3.84, "values_are": "means over the cells", "cells_without_a_result": 0, "barrier_standard_error_eV": 0.27, "barrier_standard_error_is": "from the 0.27 eV by which such a contact's cells usually scatter", "chemical_potentials_against_the_elements_eV": {"B": -1.32, "N": -1.32, "Nb": -0.41, "H": -0.2}, "cells": [{"contact_face": "(100)", "contact_strains_percent": [0.5, 0.5], "area_angstrom2": 52.2, "formula": "H52B73N75Nb30", "electron_barrier_eV": 2.96, "hole_barrier_eV": 2.82, "interface_energy_J_per_m2": 3.19, "rough_electron_barriers_at_the_semiconductors_upper_and_lower_faces_from_the_field_in_its_middle_eV": [2.9, 3.01], "k_mesh": [4, 4, 1], "largest_force_eV_per_angstrom": 0.233, "relaxation_settled": true, "thickest_mixed_layer_angstrom": 0.2, "contact_atoms": 82, "contact_atoms_over_3.6_angstrom_from_the_semiconductors": 49, "structure_from_the_learned_potential": {"lattice_angstrom": [[5.11, 5.11, 0.0], [-5.11, 5.11, 0.0], [0.994, 1.76, 30.445]], "species": ["Nb", "Nb", "Nb", "Nb", "Nb", "H", "H", "H", "H", "H", "H", "H", "H", "H", "Nb", "Nb", "Nb", "Nb", "Nb", "N", "B", "N", "H", "N", "N", "N", "N", "B", "B", "B", "B", "B", "B", "B", "B", "N", "N", "N", "N", "N", "N", "N", "N", "B", "B", "B", "B", "B", "B", "B", "B", "N", "N", "N", "N", "N", "N", "N", "N", "B", "B", "B", "B", "B", "B", "B", "B", "N", "N", "N", "N", "N", "N", "N", "N", "B", "B", "B", "B", "B", "B", "B", "B", "N", "N", "N", "N", "N", "N", "N", "N", "B", "B", "B", "B", "B", "B", "B", "B", "N", "N", "N", "N", "N", "N", "N", "N", "B", "B", "B", "B", "B", "B", "B", "B", "N", "N", "N", "N", "N", "N", "N", "N", "B", "B", "B", "B", "B", "B", "B", "B", "N", "N", "N", "N", "N", "N", "N", "N", "B", "B", "B", "B", "B", "B", "B", "B", "N", "N", "N", "N", "N", "N", "N", "N", "B", "B", "B", "B", "B", "B", "B", "B", "N", "N", "N", "N", "H", "H", "N", "Nb", "Nb", "Nb", "Nb", "Nb", "H", "H", "H", "H", "H", "H", "H", "H", "H", "H", "Nb", "Nb", "Nb", "Nb", "Nb", "H", "H", "H", "H", "H", "H", "H", "H", "H", "H", "Nb", "Nb", "Nb", "Nb", "Nb", "H", "H", "H", "H", "H", "H", "H", "H", "H", "H", "Nb", "Nb", "Nb", "Nb", "Nb", "H", "H", "H", "H", "H", "H", "H", "H", "H", "H"], "cartesian_positions_angstrom": [[1.923, 2.312, -12.101], [-4.226, 4.312, -11.931], [2.878, 5.519, -11.892], [-0.09, 6.404, -11.794], [-1.187, 3.413, -11.806], [4.389, 4.745, -10.997], [2.478, 3.869, -11.01], [-3.931, 5.966, -11.017], [0.294, 2.545, -10.98], [-1.688, 6.946, -10.913], [-2.8, 3.887, -10.71], [1.391, 5.914, -10.632], [-0.666, 4.89, -10.581], [-1.84, 1.901, -10.605], [-0.306, 1.014, -9.725], [-1.256, 8.499, -9.746], [-2.548, 5.657, -9.689], [1.098, 3.757, -9.673], [1.547, 7.793, -9.342], [-2.668, 7.543, -8.561], [-1.587, 3.464, -8.461], [-0.314, 2.671, -8.468], [-0.12, 7.611, -8.359], [3.858, 5.027, -8.181], [-3.84, 4.978, -8.161], [1.248, 5.164, -8.173], [-1.359, 4.913, -8.029], [2.548, 5.14, -7.381], [-0.005, 10.161, -7.302], [-0.0, 5.134, -7.309], [-2.6, 5.092, -7.173], [-2.58, 7.635, -7.153], [2.28, 7.741, -7.133], [0.392, 7.673, -7.118], [-0.064, 2.571, -7.062], [2.57, 6.398, -6.364], [2.552, 3.814, -6.374], [0.004, 6.384, -6.35], [0.009, 1.274, -6.347], [0.019, 8.934, -6.312], [0.007, 3.84, -6.294], [-2.559, 6.388, -6.314], [-2.601, 3.858, -6.221], [-1.276, 8.93, -5.43], [-1.297, 1.272, -5.42], [-1.259, 6.402, -5.412], [1.29, 6.365, -5.42], [1.29, 3.836, -5.4], [-1.293, 3.848, -5.37], [1.268, 1.282, -5.396], [-3.848, 3.846, -5.346], [3.836, 5.105, -4.533], [-1.28, 7.666, -4.518], [1.291, 5.106, -4.515], [-1.277, 2.554, -4.515], [-1.275, 5.128, -4.504], [1.27, 7.65, -4.502], [1.281, 2.553, -4.513], [-3.845, 5.131, -4.493], [5.099, 5.119, -3.598], [-0.002, 2.551, -3.602], [-2.556, 2.544, -3.604], [-2.558, 5.121, -3.591], [2.559, 2.554, -3.602], [2.566, 5.111, -3.613], [0.009, 5.116, -3.605], [-0.004, 7.656, -3.606], [0.0, 1.278, -2.71], [0.0, 3.832, -2.71], [-2.555, 3.832, -2.71], [-2.555, 6.387, -2.71], [2.555, 3.832, -2.71], [2.555, 6.387, -2.71], [0.0, 6.387, -2.71], [0.0, 8.942, -2.71], [-3.832, 3.832, -1.807], [1.278, 1.278, -1.807], [3.832, 6.387, -1.807], [-1.278, 3.832, -1.807], [-1.278, 6.387, -1.807], [3.832, 3.832, -1.807], [1.278, 3.832, -1.807], [1.278, 6.387, -1.807], [-3.832, 5.11, -0.903], [1.278, 2.555, -0.903], [-1.278, 2.555, -0.903], [-1.278, 5.11, -0.903], [-1.278, 7.665, -0.903], [3.832, 5.11, -0.903], [1.278, 5.11, -0.903], [1.278, 7.665, -0.903], [-2.555, 2.555, 0.0], [-2.555, 5.11, 0.0], [5.11, 5.11, 0.0], [0.0, 2.555, 0.0], [0.0, 5.11, 0.0], [0.0, 7.665, 0.0], [2.555, 2.555, 0.0], [2.555, 5.11, 0.0], [-2.555, 3.832, 0.903], [-2.555, 6.387, 0.903], [0.0, 1.278, 0.903], [0.0, 3.832, 0.903], [0.0, 6.387, 0.903], [0.0, 8.942, 0.903], [2.555, 3.832, 0.903], [2.555, 6.387, 0.903], [3.832, 6.387, 1.807], [-1.278, 3.832, 1.807], [-3.832, 3.832, 1.807], [1.278, 1.278, 1.807], [1.278, 3.832, 1.807], [1.278, 6.387, 1.807], [-1.278, 6.387, 1.807], [3.832, 3.832, 1.807], [-1.278, 2.555, 2.71], [-1.278, 5.11, 2.71], [-3.832, 5.11, 2.71], [1.278, 2.555, 2.71], [1.278, 5.11, 2.71], [1.278, 7.665, 2.71], [-1.278, 7.665, 2.71], [3.832, 5.11, 2.71], [5.105, 5.109, 3.604], [-0.004, 2.556, 3.606], [2.557, 7.676, 3.608], [-2.555, 5.114, 3.605], [2.557, 2.551, 3.602], [2.559, 5.106, 3.602], [0.004, 5.112, 3.602], [0.003, 7.667, 3.604], [-2.556, 6.383, 4.509], [0.007, 6.384, 4.514], [2.557, 3.827, 4.505], [-0.01, 1.276, 4.503], [2.552, 6.39, 4.508], [-0.003, 3.841, 4.518], [0.004, 8.942, 4.513], [-2.552, 3.846, 4.515], [1.254, 1.283, 5.39], [1.283, 3.819, 5.397], [-1.268, 6.391, 5.393], [1.288, 6.384, 5.401], [3.831, 6.386, 5.392], [-1.272, 8.926, 5.398], [-3.827, 3.854, 5.401], [-1.285, 3.855, 5.414], [1.277, 2.555, 6.293], [-1.283, 7.634, 6.297], [3.82, 5.111, 6.309], [1.279, 7.676, 6.315], [-3.841, 5.121, 6.326], [1.305, 5.095, 6.323], [-1.268, 2.566, 6.326], [-1.28, 5.138, 6.35], [-2.553, 2.576, 7.106], [2.574, 4.914, 7.121], [-2.579, 5.456, 7.148], [-2.564, 7.489, 7.186], [0.057, 2.557, 7.253], [-0.051, 7.66, 7.246], [0.035, 5.128, 7.248], [5.082, 5.111, 7.289], [0.101, 1.293, 8.114], [-0.176, 8.929, 8.109], [0.058, 6.411, 8.126], [0.101, 3.823, 8.169], [2.577, 5.468, 8.251], [-2.564, 4.844, 8.26], [-2.56, 2.614, 8.48], [2.774, 3.871, 9.206], [-3.115, 6.294, 9.296], [0.901, 8.066, 9.615], [-0.956, 2.206, 9.653], [-0.084, 5.181, 9.709], [3.46, 5.609, 10.483], [-3.694, 4.657, 10.511], [-0.778, 8.728, 10.598], [1.506, 4.568, 10.66], [-1.703, 5.705, 10.647], [2.405, 2.539, 10.672], [0.589, 1.527, 10.715], [2.506, 7.693, 10.821], [0.429, 6.696, 10.856], [-0.639, 3.655, 10.862], [4.972, 5.123, 11.695], [-1.185, 7.222, 11.808], [-2.226, 4.207, 11.826], [1.995, 6.102, 11.842], [0.936, 3.088, 11.86], [2.44, 2.585, 12.972], [-3.779, 4.664, 12.919], [0.403, 6.669, 12.908], [-0.661, 3.643, 12.929], [3.53, 5.62, 12.94], [2.428, 7.715, 12.913], [1.41, 4.623, 12.971], [0.358, 1.526, 12.912], [-0.646, 8.747, 12.919], [-1.669, 5.708, 12.952], [-1.162, 2.099, 14.03], [2.946, 4.129, 14.075], [-3.221, 6.165, 14.049], [0.889, 8.203, 14.016], [-0.133, 5.166, 14.04], [0.352, 1.563, 15.16], [-0.622, 8.717, 15.173], [-1.677, 5.659, 15.165], [2.415, 7.712, 15.162], [1.388, 4.645, 15.175], [0.381, 6.688, 15.164], [-0.681, 3.641, 15.158], [3.448, 5.678, 15.179], [2.411, 2.581, 15.186], [-3.728, 4.618, 15.157], [1.886, 6.188, 16.297], [0.834, 3.106, 16.276], [4.984, 5.146, 16.3], [-1.138, 7.174, 16.298], [-2.206, 4.135, 16.297], [3.463, 5.717, 17.385], [2.362, 2.501, 17.333], [-3.755, 4.541, 17.433], [0.37, 6.661, 17.466], [-0.659, 3.676, 17.423], [-1.664, 5.654, 17.414], [2.364, 7.726, 17.414], [1.302, 4.651, 17.393], [0.327, 1.583, 17.411], [-0.557, 8.694, 17.397]]}, "structure_relaxed_in_r2scan": {"lattice_angstrom": [[5.11, 5.11, 0.0], [-5.11, 5.11, 0.0], [1.082, 1.636, 30.537]], "species": ["Nb", "Nb", "Nb", "Nb", "Nb", "H", "H", "H", "H", "H", "H", "H", "H", "H", "Nb", "Nb", "Nb", "Nb", "Nb", "N", "B", "N", "H", "N", "N", "N", "N", "B", "B", "B", "B", "B", "B", "B", "B", "N", "N", "N", "N", "N", "N", "N", "N", "B", "B", "B", "B", "B", "B", "B", "B", "N", "N", "N", "N", "N", "N", "N", "N", "B", "B", "B", "B", "B", "B", "B", "B", "N", "N", "N", "N", "N", "N", "N", "N", "B", "B", "B", "B", "B", "B", "B", "B", "N", "N", "N", "N", "N", "N", "N", "N", "B", "B", "B", "B", "B", "B", "B", "B", "N", "N", "N", "N", "N", "N", "N", "N", "B", "B", "B", "B", "B", "B", "B", "B", "N", "N", "N", "N", "N", "N", "N", "N", "B", "B", "B", "B", "B", "B", "B", "B", "N", "N", "N", "N", "N", "N", "N", "N", "B", "B", "B", "B", "B", "B", "B", "B", "N", "N", "N", "N", "N", "N", "N", "N", "B", "B", "B", "B", "B", "B", "B", "B", "N", "N", "N", "N", "H", "H", "N", "Nb", "Nb", "Nb", "Nb", "Nb", "H", "H", "H", "H", "H", "H", "H", "H", "H", "H", "Nb", "Nb", "Nb", "Nb", "Nb", "H", "H", "H", "H", "H", "H", "H", "H", "H", "H", "Nb", "Nb", "Nb", "Nb", "Nb", "H", "H", "H", "H", "H", "H", "H", "H", "H", "H", "Nb", "Nb", "Nb", "Nb", "Nb", "H", "H", "H", "H", "H", "H", "H", "H", "H", "H"], "cartesian_positions_angstrom": [[1.96, 2.415, -12.165], [-4.208, 4.443, -12.074], [2.948, 5.555, -11.978], [-0.074, 6.517, -11.924], [-1.15, 3.475, -11.946], [4.42, 4.742, -11.037], [2.463, 3.974, -11.022], [-3.872, 6.034, -11.086], [0.288, 2.628, -11.001], [-1.622, 7.022, -10.923], [-2.744, 4.005, -10.896], [1.407, 6.152, -10.75], [-0.632, 4.975, -10.724], [-1.798, 1.942, -10.708], [-0.284, 0.986, -9.752], [-1.296, 8.56, -9.716], [-2.551, 5.751, -9.728], [1.119, 3.73, -9.63], [1.5, 8.15, -9.421], [-2.718, 7.547, -8.525], [-1.554, 3.532, -8.54], [-0.36, 2.66, -8.464], [-0.164, 7.624, -8.324], [3.849, 5.029, -8.174], [-3.84, 4.97, -8.183], [1.256, 5.097, -8.153], [-1.34, 4.935, -8.049], [2.546, 5.137, -7.373], [-0.008, 10.163, -7.312], [0.008, 5.117, -7.301], [-2.594, 5.082, -7.2], [-2.571, 7.644, -7.135], [2.24, 7.74, -7.17], [0.363, 7.679, -7.143], [-0.06, 2.562, -7.084], [2.557, 6.403, -6.372], [2.559, 3.814, -6.353], [0.02, 6.386, -6.351], [0.02, 1.275, -6.344], [0.014, 8.94, -6.317], [0.0, 3.821, -6.298], [-2.553, 6.384, -6.316], [-2.602, 3.848, -6.247], [-1.271, 8.927, -5.443], [-1.3, 1.281, -5.448], [-1.251, 6.398, -5.43], [1.29, 6.366, -5.429], [1.284, 3.827, -5.417], [-1.3, 3.835, -5.399], [1.277, 1.278, -5.399], [-3.85, 3.854, -5.37], [3.83, 5.108, -4.54], [-1.274, 7.663, -4.514], [1.287, 5.099, -4.519], [-1.282, 2.551, -4.518], [-1.273, 5.118, -4.517], [1.277, 7.658, -4.504], [1.276, 2.555, -4.509], [-3.842, 5.126, -4.491], [5.1, 5.116, -3.611], [-0.006, 2.553, -3.611], [-2.556, 2.55, -3.61], [-2.554, 5.116, -3.606], [2.556, 2.554, -3.612], [2.56, 5.109, -3.62], [0.001, 5.111, -3.614], [0.005, 7.66, -3.612], [0.0, 1.278, -2.71], [0.0, 3.832, -2.71], [-2.555, 3.832, -2.71], [-2.555, 6.387, -2.71], [2.555, 3.832, -2.71], [2.555, 6.387, -2.71], [0.0, 6.387, -2.71], [0.0, 8.942, -2.71], [-3.832, 3.832, -1.807], [1.278, 1.278, -1.807], [3.832, 6.387, -1.807], [-1.278, 3.832, -1.807], [-1.278, 6.387, -1.807], [3.832, 3.832, -1.807], [1.278, 3.832, -1.807], [1.278, 6.387, -1.807], [-3.832, 5.11, -0.903], [1.278, 2.555, -0.903], [-1.278, 2.555, -0.903], [-1.278, 5.11, -0.903], [-1.278, 7.665, -0.903], [3.832, 5.11, -0.903], [1.278, 5.11, -0.903], [1.278, 7.665, -0.903], [-2.555, 2.555, 0.0], [-2.555, 5.11, 0.0], [5.11, 5.11, 0.0], [0.0, 2.555, 0.0], [0.0, 5.11, 0.0], [0.0, 7.665, 0.0], [2.555, 2.555, 0.0], [2.555, 5.11, 0.0], [-2.555, 3.832, 0.903], [-2.555, 6.387, 0.903], [0.0, 1.278, 0.903], [0.0, 3.832, 0.903], [0.0, 6.387, 0.903], [0.0, 8.942, 0.903], [2.555, 3.832, 0.903], [2.555, 6.387, 0.903], [3.832, 6.387, 1.807], [-1.278, 3.832, 1.807], [-3.832, 3.832, 1.807], [1.278, 1.278, 1.807], [1.278, 3.832, 1.807], [1.278, 6.387, 1.807], [-1.278, 6.387, 1.807], [3.832, 3.832, 1.807], [-1.278, 2.555, 2.71], [-1.278, 5.11, 2.71], [-3.832, 5.11, 2.71], [1.278, 2.555, 2.71], [1.278, 5.11, 2.71], [1.278, 7.665, 2.71], [-1.278, 7.665, 2.71], [3.832, 5.11, 2.71], [5.11, 5.11, 3.609], [-0.005, 2.554, 3.614], [2.555, 7.663, 3.614], [-2.556, 5.114, 3.61], [2.555, 2.553, 3.608], [2.556, 5.106, 3.611], [0.0, 5.112, 3.611], [0.005, 7.662, 3.614], [-2.558, 6.389, 4.509], [0.005, 6.381, 4.52], [2.56, 3.828, 4.506], [-0.008, 1.273, 4.516], [2.557, 6.381, 4.519], [-0.009, 3.839, 4.516], [0.007, 8.945, 4.513], [-2.554, 3.837, 4.515], [1.263, 1.292, 5.413], [1.274, 3.819, 5.403], [-1.275, 6.398, 5.41], [1.288, 6.377, 5.422], [3.827, 6.371, 5.422], [-1.264, 8.926, 5.411], [-3.826, 3.846, 5.417], [-1.288, 3.841, 5.423], [1.28, 2.57, 6.305], [-1.282, 7.65, 6.306], [3.833, 5.091, 6.335], [1.278, 7.673, 6.314], [-3.835, 5.123, 6.332], [1.295, 5.079, 6.338], [-1.28, 2.547, 6.316], [-1.297, 5.136, 6.341], [-2.556, 2.554, 7.112], [2.576, 4.829, 7.151], [-2.58, 5.389, 7.156], [-2.557, 7.657, 7.223], [0.038, 2.562, 7.264], [-0.04, 7.658, 7.262], [0.003, 5.11, 7.247], [5.109, 5.11, 7.305], [0.11, 1.291, 8.124], [-0.116, 8.928, 8.124], [0.036, 6.394, 8.131], [-0.032, 3.83, 8.136], [2.585, 5.401, 8.289], [-2.578, 4.816, 8.294], [-2.556, 2.552, 8.48], [3.048, 3.913, 9.344], [-3.066, 6.29, 9.353], [1.006, 8.177, 9.688], [-0.998, 2.028, 9.696], [-0.036, 5.124, 9.633], [3.54, 5.503, 10.582], [-3.584, 4.704, 10.591], [-0.655, 8.709, 10.672], [1.557, 4.529, 10.622], [-1.61, 5.674, 10.637], [2.536, 2.553, 10.657], [0.64, 1.495, 10.681], [2.55, 7.651, 10.85], [0.519, 6.657, 10.794], [-0.561, 3.568, 10.797], [5.083, 5.112, 11.777], [-1.058, 7.167, 11.839], [-2.098, 4.137, 11.844], [2.055, 6.069, 11.836], [1.013, 3.034, 11.842], [2.531, 2.544, 12.932], [-3.635, 4.628, 12.928], [0.501, 6.64, 12.932], [-0.547, 3.568, 12.935], [3.581, 5.582, 12.934], [2.526, 7.654, 12.938], [1.5, 4.564, 12.946], [0.477, 1.514, 12.936], [-0.538, 8.7, 12.932], [-1.563, 5.65, 12.947], [-1.065, 2.044, 14.052], [3.037, 4.072, 14.054], [-3.1, 6.131, 14.056], [0.998, 8.177, 14.05], [-0.032, 5.107, 14.048], [0.469, 1.533, 15.178], [-0.522, 8.685, 15.176], [-1.555, 5.62, 15.186], [2.525, 7.664, 15.208], [1.493, 4.615, 15.194], [0.507, 6.641, 15.194], [-0.554, 3.585, 15.183], [3.544, 5.622, 15.195], [2.525, 2.551, 15.19], [-3.592, 4.585, 15.185], [2.012, 6.134, 16.365], [0.969, 3.07, 16.31], [5.102, 5.099, 16.303], [-1.024, 7.153, 16.308], [-2.069, 4.085, 16.336], [3.595, 5.656, 17.406], [2.506, 2.496, 17.355], [-3.627, 4.523, 17.44], [0.472, 6.633, 17.474], [-0.541, 3.607, 17.446], [-1.542, 5.628, 17.42], [2.498, 7.696, 17.457], [1.447, 4.605, 17.423], [0.429, 1.543, 17.406], [-0.458, 8.673, 17.412]]}}], "notes_on_the_results": {"notes": ["the search could add or remove atoms at the chemical potentials given, as if from a reservoir, and the interface energy includes what that gained; had the two crystals been their only source, with pure elements left over, the same cells would give 3.84 J/m², or less if those elements reacted in turn"]}, "run_times": ["structure search with the learned potential PET-MAD (230 atoms): 1,825 s on 16 vCPUs (AMD EPYC).", "r²SCAN relaxation in our DFT code (230 atoms): 783 s on 16 vCPUs (Intel Xeon).", "r²SCAN single point in our DFT code (230 atoms): 945 s on 16 vCPUs (Intel Xeon)."]}